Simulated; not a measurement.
{"formula": "Zr8Co2Rh", "space_group": "C2/m", "property": "Bader charges", "method": {"name": "r²SCAN, with Bader's analysis of the density", "program": "our DFT code", "known_error": "In our tests on over 100 crystals, our DFT code's and VASP's mean charges of an element differed by 0.01 e in the median, and by about 0.3 e at most, in perchlorates, where our DFT code's match a calculation with all the electrons."}, "notes": ["Sites are numbered by element in the order of the structure's list, and are given only where an element's atoms differ by 0.05 e or more.", "A Bader charge is not an oxidation state: in a salt it's usually smaller, and in an alloy it also counts how the atoms share the space.", "Our own script averages the atoms' charges, and gives any maximum of the density on a bond between two like atoms of a non-metal or metalloid to those atoms.", "Electrons between the atoms, as in an electride, count as an atom's unless the density has a maximum there.", "The remaining notes are on the crystal's structure and ground state.", "r²SCAN puts the magnetic metals Cr, Fe and Co too low in energy beside many of their compounds, so one that has been made can seem unstable, most of all where that element is among its competing phases."], "structure": {"cell": {"a": 16.637, "b": 4.648, "c": 5.999, "beta": 110.15}, "sites": [["Zr", "4i", 0.0927, 0, 0.4782], ["Zr", "4i", 0.1777, 0, 0.0135], ["Zr", "4i", 0.2997, 0, 0.6535], ["Zr", "4i", 0.4686, 0, 0.2234], ["Co", "4i", 0.3312, 0, 0.2624], ["Rh", "2a", 0, 0, 0]], "relaxed_in": "r²SCAN", "starting_structure": "a calculated one from the Alexandria database"}, "values": {"mean_charges_e": {"Zr": 0.86, "Co": -2.17, "Rh": -2.5}, "charges_of_unlike_sites_e": {"Zr1": 0.84, "Zr2": 1.02, "Zr3": 0.65, "Zr4": 0.91}, "mean_basin_volumes_Å3": {"Zr": 18.0, "Co": 22.2, "Rh": 29.1}}, "ground_state": {"method": "r²SCAN", "program": "our DFT code", "energy_above_hull_meV_per_atom": 66, "magnetic_order": "none"}, "run_times": {"this_property": ["Our DFT code, r²SCAN single point with Bader charges (11 atoms, 450 k-points): 22 s on 16 vCPUs (AMD EPYC)."]}}